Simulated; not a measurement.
{"formula": "TaCrB2", "space_group": "Amm2", "property": "optical response and colour of a metal", "method": {"name": "r²SCAN", "program": "dft", "known_error": "In our tests on 21 metals, its reflectance near 633 nm missed the measured one by 4 percentage points in the median, but by 19 to 28 in copper, TiN and AuAl₂, and in an earlier test by 38 in VN."}, "notes": ["The spectrum is that of independent particles, without local fields or spin–orbit coupling. The free electrons' damping isn't calculated, but taken as 0.1 eV. The transitions between bands are smeared by 0.1 eV, and their lifetimes, which would smooth peaks and dips, are left out.", "A reflectance is a flat surface's at normal incidence, and the colour is that of its mirror reflection in daylight. They and ε are means over polarisations. The film is free-standing and has that mean ε, and the sunlight is AM1.5G. The sphere is far smaller than the wavelength, and a value for a range is a mean over photon energy.", "The lowest plasmon is taken as the first energy at which ε₁ rises through zero with an ε₂ under 2, or under 5 if that zero is sharp. The strongest peak of energy loss can lie far higher. Over 8 eV ε₁ often grazes zero, so the plasmon can be many eV wide, and another zero could have counted. Its energy hasn't been tested against measurement.", "The remaining notes are on the crystal's structure and ground state.", "r²SCAN puts the magnetic metals Cr, Fe and Co too low in energy beside many of their compounds, so one that has been made can seem unstable, most of all where that element is among its competing phases."], "values": {"unscreened_plasma_energy_of_free_electrons_eV": 4.93, "least_unscreened_plasma_energy_over_polarisations_eV": 4.33, "polarisation_of_plasmon_and_onset": "along a", "lowest_plasmon_eV": 23.65, "interband_onset_eV": null, "reflectance_percent": {"450 nm": 45, "550 nm": 50, "633 nm": 50, "650 nm": 51}, "permittivity_at_633_nm": {"ε1": 4.8, "ε2": 17}, "interband_ε2": {"0.5 eV": 40, "0.75 eV": 32, "1 eV": 33, "1.25 eV": 26, "1.5 eV": 19, "2 eV": 16, "3 eV": 16, "5 eV": 13}, "colour_CIELAB": {"L*": 75, "a*": 0, "b*": 4, "C*": 4}, "sunlight_absorbed_by_an_opaque_piece_percent": 44, "daylight_through_a_10_nm_film_percent": 24, "width_of_hyperbolic_range_eV": 0.0, "absorption_of_a_small_sphere_in_water_um2_per_um3": {"400 to 700 nm": 13, "700 to 1350 nm": 5.3}, "mean_interband_ε2_from_800_to_2500_nm": 29}, "structure": {"cell": {"a": 3.032, "b": 3.131, "c": 8.274}, "sites": [["Ta", "2a", 0, 0, 0], ["Cr", "2b", 0.5, 0, 0.2919], ["B", "2a", 0, 0, 0.7138], ["B", "2b", 0.5, 0, 0.5957]], "relaxed_in": "r²SCAN", "starting_structure": "a calculated one from the Alexandria database"}, "ground_state": {"method": "r²SCAN", "program": "dft", "energy_above_hull_meV_per_atom": 80, "magnetic_order": "none"}, "notes_on_the_results": {"notes": ["The free electrons' plasma energy is 4.93 eV (5.4 along a, 4.3 along b and 5.0 along c). The plasmon is given for light polarised along a, where the crystal conducts best. That polarisation's ε₁ first rises through zero at 2.35 eV, but with an ε₂ of 9.9 that is too damped to count as a plasmon. The lowest zero that is sharp, or has little loss, is the plasmon at 23.65 eV.", "For light polarised along a, the ε₂ of the transitions between bands is already over 1 at 0.3 eV, the lowest energy that is looked at, so no onset is given. A clear window, in which it stays under 1 just above the plasmon, is looked for only where the plasmon lies under 5 eV.", "At 633 nm, by axis, ε is −4.2 + 13i along a, 13 + 19i along b and 5.6 + 18i along c. Depending on the polarisation, it reflects 54% along a, 48% along b and 48% along c, a contrast of 7 points by the unrounded values.", "The absorption of a small sphere of it in water has no strong, clear peak between 0.5 and 5 eV, but rises to 37 μm² per μm³ by 5 eV. The sphere's plasmon needs ε₁ near −3.5 and a small ε₂.", "From 0.97 eV to 2.34 eV, ε₁ is negative for one polarisation and positive for another, and that is the widest of several such stretches. But to count as hyperbolic it has to be larger in size than ε₂ in both, and no such range is 0.05 eV wide. Within that stretch it comes nearest at 1.49 eV, where ε is −13 + 19i along a, 12 + 18i along b and 0.71 + 22i along c."]}, "run_times": {"this_property": ["r²SCAN single point with independent-particle optics (4 atoms, 1,512 k-points, 756-point k-mesh for the optics, 43 bands, k·p interpolation between the k-points): 29 s on 4 vCPUs (AMD EPYC)."]}}